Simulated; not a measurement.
{"formula": "CrCo5", "space_group": "Cm", "property": "plasma frequency and Fermi velocity", "method": {"name": "r²SCAN", "program": "The DFT code and BoltzTraP2 26.3.1", "known_error": "In our tests on 28 metals, its plasma frequencies missed the measured ones by 13% in the median and were mostly too high, most of all in the magnets Fe and FeSn, at 1.7 and 2.6 times the measured."}, "notes": ["BoltzTraP2 interpolated the bands from 845 irreducible k-points. The sums over the Fermi surface are at 300 K, without spin–orbit coupling. The plasma frequency is Drude's, unscreened. All electrons are taken to have one mean free path λ, which isn't calculated. Correlations that make electrons heavier are left out.", "These are the figures of the magnetic order that is given, and can change much with that order.", "The remaining notes are on the crystal's structure and ground state.", "r²SCAN puts the magnetic metals Cr, Fe and Co too low in energy beside many of their compounds, so one that has been made can seem unstable, most of all where that element is among its competing phases.", "r²SCAN can give a metal moments that are too large, or that the real one lacks, and can choose the wrong order."], "structure": {"cell": {"a": 9.075, "b": 2.524, "c": 5.9, "beta": 104.65}, "sites": [["Cr", "2a", 0, 0, 0], ["Co", "2a", 0.0524, 0, 0.6053], ["Co", "2a", 0.3297, 0, 0.6619], ["Co", "2a", 0.3842, 0, 0.2775], ["Co", "2a", 0.6659, 0, 0.3358], ["Co", "2a", 0.7216, 0, 0.9382]], "relaxed_in": "r²SCAN", "starting_structure": "a calculated one from the Alexandria database"}, "values": {"plasma_frequency_eV": 4.61, "rms_fermi_velocity_1e5_m_per_s": 3.19, "resistivity_times_mean_free_path_1e-16_ohm_m2": 8.02, "lowest_plasma_frequency_eV": 3.8, "highest_plasma_frequency_eV": 5.07, "resistivity_times_mean_free_path_along_best_axis_1e-16_ohm_m2": 6.34, "resistivity_times_mean_free_path_along_worst_axis_1e-16_ohm_m2": 12.5, "spin_polarisation_of_current_percent": -4}, "ground_state": {"method": "r²SCAN", "program": "dft", "energy_above_hull_meV_per_atom": 175, "magnetic_order": "ferrimagnetic"}, "notes_on_the_results": {"notes": ["The plasma frequency is 5.07 eV at 6° from [10−1], 4.85 along b and 3.80 at 23° from the normal to the ab plane, with a root mean square of 4.61.", "The resistivity times λ is 6.34 × 10⁻¹⁶ Ω m² at 4° from [10−1], 7.32 along b and 12.5 at 25° from the normal to the ab plane, with a harmonic mean of 8.02.", "The mean plasma frequency is 3.19 eV for the majority spin and 3.32 eV for the minority spin, which add in squares. In these sums the two spins have 0.26 and 0.61 states per eV and atom, with root-mean-square velocities of 4.04 and 2.75 × 10⁵ m/s. With one relaxation time, the current's spin polarisation is 4%, in favour of the minority spin.", "The remaining notes are on the crystal's structure and ground state.", "Another structure of this formula, one from Alexandria in space group Amm2, lies 9 meV per atom below the crystal."]}, "run_times": {"this_property": ["r²SCAN single point with band energies, 4 runs (6 atoms, 1,600 k-points, spin-polarised): from 34 s (bands at 422 k-points) to 54 s (bands at 423 k-points) on 16 vCPUs (Intel Xeon), summing to 2.9 min.", "BoltzTraP2, band interpolation and Boltzmann transport, 2 runs (6 atoms, 16 bands): 9 s (314 irreducible k-points) and 11 s (845 irreducible k-points) on 4 vCPUs (Intel Xeon).", "Together these used 48 vCPU-minutes."]}}